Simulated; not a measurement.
{"formula": "YCo6Si4", "space_group": "P-6m2", "property": "magnetocrystalline anisotropy and orbital moments", "method": {"name": "r²SCAN with spin–orbit coupling, in the projected form, by second variation, summed by tetrahedra, without the spins' canting", "program": "dft", "known_error": "On 20 ferromagnetic metals in our tests, given their measured structures and orders, it had the measured easy direction for 16 and the anisotropy constant within a factor of two for 10, but another order can reverse its sign. r²SCAN has no unique form for spins that can tilt. On 60 random magnets with small cells, in the DFT code but with smearing, older PAW data and coarser k-meshes, the spin–orbit part in its multicollinear form, which we trust less, differed from the projected form's by a median of 21%, and had the other sign for 6."}, "notes": ["The anisotropy is for 0 K, and includes the dipolar energy. We haven't tested the orbital moments against measurements.", "The remaining notes are on the crystal's structure and ground state.", "r²SCAN puts the magnetic metals Cr, Fe and Co too low in energy beside many of their compounds, so one that has been made can seem unstable, most of all where that element is among its competing phases.", "r²SCAN can give a metal moments that are too large, or that the real one lacks, and can choose the wrong order."], "values": {"anisotropy_constant_MJ_per_m3": -0.15, "anisotropy_energy_meV_per_magnetic_atom": -0.042, "easy_plane_at_right_angles_to": "c", "direction_is_clear_of_the_k_point_error": true, "orbital_moments_μB": {"spins along c": {"Co1": 0.01, "Co2": 0.02}, "spins along a": {"Co1": 0.006, "Co2": 0.027}}}, "structure": {"cell": {"a": 6.534, "c": 3.596}, "sites": [["Y", "1a", 0, 0, 0], ["Co", "3j", 0.5336, 0.4664, 0], ["Co", "3k", 0.2058, 0.7942, 0.5], ["Si", "1c", "1/3", "2/3", 0], ["Si", "3k", 0.8, 0.2, 0.5]], "relaxed_in": "r²SCAN", "starting_structure": "a calculated one from the Alexandria database"}, "ground_state": {"method": "r²SCAN", "program": "dft", "energy_above_hull_meV_per_atom": 10, "magnetic_order": "antiferromagnetic"}, "notes_on_the_results": {"notes": ["In the calculated order, spins are parallel out to 3.60 Å, and opposed in 2/3 of the Co2–Co2 pairs at 4.03 Å and in none at 4.38 Å. An element's sites are numbered as they come in the structure. The real crystal's pattern can be another.", "Spin–orbit coupling is added to the collinear state by second variation. In r²SCAN the spin moments within atomic spheres are Co1 ±0.12 and ±0.08; Co2 ±0.73 and ±0.52 μB.", "The spins lie in the plane at right angles to c. Along c they cost 0.042 meV per magnetic atom more, so K = −0.150 MJ/m³, to within about 0.008 from the k-points and how they are summed. The order has less symmetry than the crystal, and this is for the domain whose spins are reversed by the shortest step along [110] and kept by that along a.", "In meV per magnetic atom, the energy along a less that along c is made of −0.043 from spin–orbit coupling in second variation with smearing, +0.001 from removing the smearing and +0.000 from the dipolar fields between the atoms (without a sample's shape). Half the change in each element's spin–orbit energy is Y −0.002, Co −0.041, Si +0.000. That splits what two elements cause together equally between them, and would add up to the first part if second order were exact.", "Orbital moments are means over a site's atoms, projected on orthogonalised (Löwdin) atomic orbitals, in second variation, and positive where parallel to the atom's spin.", "The dipolar part is summed over the spin density of the run without spin–orbit coupling. It leaves out each atom's field on itself, taking an atom to be all the points that lie nearest to it.", "In its projected form, r²SCAN sees the spin density only along the direction that is being tested, so a tilt of the spins away from that direction has no exchange field. Symmetry lets the spins cant when they lie along some of these directions. The projected form leaves out the energy of that canting, which can exceed the whole anisotropy, and reverse its sign.", "The finest k-mesh has 1,296 points. The directions' energies are summed on it by tetrahedra, which have no smearing but converge more slowly with the k-mesh. The density, the spin and orbital moments and the elements' shares have a Gaussian smearing of 0.1 eV. The PAW data and the cutoff, of 561 eV, are the defaults of the DFT code."]}, "run_times": {"this_property": ["r²SCAN single point (22 atoms, 162 k-points, spin-polarised): 1.9 min on 8 vCPUs (Intel Xeon).", "NumPy and SciPy, dipolar sum over the spin density: 9 s on 8 vCPUs (Intel Xeon).", "r²SCAN single point with force-theorem magnetic anisotropy, continued from the converged state (22 atoms, 162 k-points, 1,296-point k-mesh for the non-self-consistent bands, spin-polarised): 13 min on 8 vCPUs (Intel Xeon).", "Together these used 2.0 vCPU-hours."]}}